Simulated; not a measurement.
{"formula": "MoB", "space_group": "I4_1/amd", "property": "barrier to an atom's migration", "of": {"atom": "B", "mechanism": "vacancy", "path": "the easiest that leads in all three directions"}, "method": {"name": "r²SCAN in a supercell, on paths from nudged elastic bands in the learned potential PET-MAD", "program": "The DFT code, with UPET 0.3.1 and ASE 3.30 for the paths"}, "notes": ["The barrier is the least energy, above the lowest form of one isolated vacancy, at which the hops that were found join into one network in three directions. The energy to make the vacancy, its binding to other defects, and zero-point motion are left out.", "The supercell has 72 atoms and repeats every 9.3 Å, with the crystal's lattice held. The vacancy is neutral, since the crystal is a metal.", "The potential's own values and the size corrections come from structures that the learned potential PET-MAD relaxed and DFT didn't. The potential was trained on r²SCAN.", "Each energy has its own size correction, for the strain between the defect and its periodic copies, which the potential finds in a cell of 288 atoms.", "Fixed settings of the search for hops, unless a run says otherwise: BFGS relaxes the defect's forms to 0.015 eV/Å or for 150 steps, whichever comes first. A band starts with 5 to 9 images between its ends, and has springs of 1 eV/Å² and the improved tangent. FIRE moves it to 0.3 eV/Å or for 25 steps, and then, with its top image climbing and looser limits for the others, to 0.04 eV/Å or for 80 steps. A band that passes a resting place is split there. A top image that hasn't settled is then moved on its own, by BFGS. A hop is given up if its ends relax to other places, if over 0.12 eV/Å is left on its top image, or if an atom jumps over 2.2 Å between images. In a larger cell BFGS relaxes each form and saddle to 0.01 eV/Å or for 110 steps, with a saddle kept from moving along its band. Any band still running 120 minutes into the search is stopped, and so is any relaxation at 180 minutes.", "Fixed settings of DFT's correction of a hop: it takes up to 10 quasi-Newton steps, which start from the potential's force constants and move no atom over 0.2 Å. They end once the next is predicted to change the energy by under 0.02 eV, or 0.06 after the last that is allowed, and that change is added. A saddle whose first forces reach 0.15 eV/Å (rms) is also tested by a step off it, if any step is left."], "caution": "Some of these results are doubtful; see the notes after them.", "values": {"barrier_in_all_three_directions_eV": 4.66, "hops_calculated_in_DFT": [{"between": "two B sites", "length_Å": 3.89, "saddle_above_the_lowest_form_eV": 4.66}, {"between": "two B sites", "length_Å": 4.52, "direction": "along ⟨201⟩", "saddle_above_the_lowest_form_eV": 5.72}], "neighbours_of_the_moving_atom": {"at_the_limiting_saddle": "4 Mo at 2.00 Å and 2 B at 2.13 Å", "nearest_other_atom_there": "Mo at 3.33 Å", "nearest_Mo_there_had_they_not_moved": "1.80 Å", "nearest_Mo_when_it_is_on_its_lattice_site": "7 at 2.31 to 2.51 Å"}, "size_correction_in_the_barrier_eV": -0.1, "by_the_learned_potential_alone": {"barrier_in_all_three_directions_eV": 4.68, "energies_along_the_limiting_hop_without_size_correction_eV": [0.0, 0.72, 2.81, 3.67, 4.1, 4.78, 3.97, 3.56, 2.55, 0.67, 0.0], "limiting_hop_bows_by_Å": 1.2}}, "structure": {"origin_choice": 2, "cell": {"a": 3.115, "c": 16.963}, "sites": [["Mo", "8e", 0, 0.25, 0.0718], ["B", "8e", 0, 0.25, 0.2196]], "relaxed_in": "r²SCAN", "starting_structure": "a measured one from the Crystallography Open Database"}, "ground_state": {"method": "r²SCAN", "program": "dft", "energy_above_hull_meV_per_atom": 0, "magnetic_order": "none"}, "notes_on_the_results": {"notes": ["The path also needs 1 other kind of hop, with a lower saddle, which this calculation left to the potential.", "On the potential's vacancy and saddle, r²SCAN found forces of 0.18 eV/Å (rms). Relaxing them in r²SCAN moved atoms by up to 0.06 Å. That took 1 step for the vacancy and 2 steps for the saddle.", "The easiest path, which crosses the crystal along a, or along a like direction in a separate row, takes 1.02 eV, by a calculation that rests partly on structures which only the potential relaxed.", "The potential's own barrier is rough, as any over 3 eV is, since a potential learns few cells that are so squeezed.", "In the supercell the potential has 1.25 eV for the saddle that limits its own easiest path, and on the same structures, with no atom moved, a second potential, PET-OMat, has 1.02 eV.", "The search follows a limited number of forms and hops, and can miss a lower path. Of 7 candidate hops, 4 were followed to a saddle."]}, "run_times": {"this_property": ["The learned potential PET-MAD, relaxations and nudged elastic bands for a vacancy's hops (71 atoms, at least 4 paths, minima and saddles relaxed again with 287 atoms): 18 min on 16 vCPUs (AMD EPYC).", "The learned potential PET-MAD, finite-difference Hessian to precondition DFT's steps, 3 runs (71 atoms): 48 to 76 s each on 4 vCPUs, summing to 3.0 min.", "r²SCAN single point, 9 runs (71 atoms, 75 k-points): 55 s to 2.2 min each on 16 vCPUs (AMD EPYC), summing to 12 min.", "Together these used 8.0 vCPU-hours."]}}